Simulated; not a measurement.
{"formula": "Dy3NiGaSe7", "space_group": "P6_3", "property": "magnetic ordering temperature, exchange couplings and magnons", "method": {"name": "r²SCAN linear response, with a classical Monte Carlo", "program": "Our DFT code and UppASD 6.0.2"}, "notes": ["The spins are turned slightly, with all the electrons free to relax, and the energy is mapped on E = −Σ J e·e over pairs of unit vectors, so a positive J favours parallel spins.", "The Curie–Weiss temperature is much rougher than an ordering temperature, and can have the wrong sign where couplings compete.", "A coupling's neighbours are the number of such pairs that an atom of its first site has, on average.", "With the same couplings, quantum spins S would have mean-field and Curie–Weiss temperatures (S + 1)/S times as large as these classical ones.", "The remaining notes are on the crystal's structure and ground state.", "Dy is calculated as trivalent, with its 4f electrons held in the core, so their moment and levels are left out. Its PAW file is pslibrary's, regenerated with an added f projector that was set by agreement with VASP.", "r²SCAN can choose the wrong magnetic order, or give one to a crystal that really has none."], "caution": "Some of these results are doubtful; see the notes after them.", "structure": {"cell": {"a": 9.965, "c": 6.469}, "sites": [["Dy", "6c", 0.1597, 0.376, 0], ["Ni", "2a", 0, 0, 0.1676], ["Ga", "2b", "1/3", "2/3", 0.5761], ["Se", "2b", "1/3", "2/3", 0.2079], ["Se", "6c", 0.0841, 0.5631, 0.7327], ["Se", "6c", 0.1047, 0.235, 0.404]], "relaxed_in": "r²SCAN", "starting_structure": "a calculated one from the Materials Project"}, "values": {"neel_temperature_without_4f_moments_K": 15, "mean_field_temperature_without_4f_moments_K": 105, "curie_weiss_temperature_without_4f_moments_K": -104, "model_keeps_the_order": true, "magnon_bandwidth_meV": null, "mean_spins_with_what_they_induce_μB": {"Ni": 1.92}, "chief_couplings": [{"pair": "Ni–Ni", "distance_Å": 3.23, "neighbours": 2, "spins": "opposed", "J_meV": -13.2}, {"pair": "Ni–Ni", "distance_Å": 6.47, "neighbours": 2, "spins": "parallel", "J_meV": 0.14}, {"pair": "Ni–Ni", "distance_Å": 9.96, "neighbours": 6, "spins": "67% opposed", "J_meV": -0.18}]}, "ground_state": {"method": "r²SCAN", "program": "our DFT code", "energy_above_hull_meV_per_atom": 26, "magnetic_order_without_4f_moments": "antiferromagnetic"}, "notes_on_the_results": {"notes": ["In this calculation it is an insulator. The 4f spins of Dy are left out, since those electrons are held in the core. So these results are for the other spins alone. In the real crystal the 4f spins couple to those, which can change the order, its temperature and its magnons, most where the other spins' own couplings are weak.", "All of one atom's couplings add up to: Ni +26.8 meV. In such a sum each counts as positive where it favours this order. The model fades them out between 7 and 14 Å, and each sum is of the faded ones, though the chief couplings are given whole. In the model, parallel spins lie 27 meV per spin above this order, with the structure held.", "Cooled in UppASD, the model ends in a spiral or canted state, 0.07 meV per spin below this order. That gain is only 0.5% of the cooled state's energy. In that state the Ni–Ni pairs at 9.96 Å that are parallel in this order have a mean cosine of −0.50, and the Ni–Ni pairs at 9.96 Å that are opposed in this order have a mean cosine of −0.50. It differs only in how its layers are stacked, so it counts as the same. But our DFT code, with all the couplings that its k-mesh gives and none faded out, warned that the order is unstable. So it is doubtful that the order holds, though the model keeps it.", "In one direction its order has next to no stiffness, since its layers or chains are hardly coupled or since couplings cancel, and a lone layer or chain of such spins never quite orders. So the Monte Carlo's figure is only an estimate: the temperature at which the order spreads across the finite sample that was simulated, or across one of its layers. Whether and where the real crystal orders would depend on its anisotropy and on quantum fluctuations, which are left out.", "Since this order isn't stable in the model, it has no magnons.", "The response is on a k-mesh of 30 points, with a smearing of 0.05 eV.", "For Cr, Mn, Fe and Ni, r²SCAN's couplings are usually too strong (judging by Alaei et al., arXiv:2504.15764). Classical spins order too low, which partly hides that in the temperature.", "The remaining notes are on the crystal's structure and ground state.", "Without a U, the gap in r²SCAN of a compound with moments on an open d shell can be several times too narrow."]}, "run_times": {"this_property": ["Our DFT code, r²SCAN single point (48 atoms, 18 k-points, spin-polarised, light settings): 40 s on 16 vCPUs (Intel Xeon).", "Our DFT code, r²SCAN single point with exchange couplings (48 atoms, 30 k-points, spin-polarised): 23 min on 60 vCPUs (Intel Xeon).", "UppASD, classical Heisenberg Monte Carlo temperature scan with the model's ground state (4 spins and 100 couplings per cell, supercells of some thousands of spins): 94 s on 2 vCPUs (AMD EPYC).", "UppASD, classical Heisenberg Monte Carlo temperature scan with the model's ground state, repeated with runs 16 times as long (4 spins and 100 couplings per cell, supercells of some thousands of spins): 6.3 min on 4 vCPUs (AMD EPYC).", "Together these used 24 vCPU-hours."]}}